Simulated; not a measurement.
{"formula": "SrAl2Sb2O7", "space_group": "R32", "property": "point defect", "of": {"defect": "N on O's site", "site": ["O", "18f", -0.0002, 0.613, 0.0672]}, "method": {"name": "HSE06 supercell at one k-point, with the atoms held where r²SCAN left them after a search in PBEsol, and corrected for its size", "program": "VASP 6.6.1, with our DFT code for the band gap and the permittivities, and pydefect 0.10.1 for the correction"}, "notes": ["VASP then ran HSE06 on three of the defect's structures and on the perfect cell, with the atoms held. Those are the states that were stable in r²SCAN or might become so, and the hybrid hasn't tested any other charge. The valence-band top is the perfect cell's highest level, moved by r²SCAN's step from its k-point to the true top, and the gap of 4.4 eV is HSE06's by our DFT code. These values leave out spin–orbit coupling, which hardly changes the ground state's gap.", "Only the nearest neighbours are listed, so longer bonds may be left out.", "The remaining notes are on the crystal's structure and ground state.", "The gap in r²SCAN is typically 20 to 30% too narrow, by our tests."], "caution": "Some of these results are doubtful; see the notes after them.", "structure": {"cell": {"a": 5.36, "c": 23.355}, "sites": [["Sr", "3a", 0, 0, 0], ["Al", "6c", 0, 0, 0.4263], ["Sb", "6c", 0, 0, 0.2214], ["O", "3b", 0, 0, 0.5], ["O", "18f", -0.0002, 0.613, 0.0672]], "relaxed_in": "r²SCAN", "starting_structure": "a calculated one, made by putting other elements into a structure from the Materials Project or the Crystallography Open Database and relaxing it with the learned potential PET-OMat"}, "values": {"host_band_gap_eV": 4.38, "stable_charges": [0, -1], "transition_levels": [{"charges": "0/-1", "above_valence_band_eV": 2.08, "below_conduction_band_eV": 2.29}]}, "ground_state": {"method": "r²SCAN", "program": "our DFT code", "energy_above_hull_meV_per_atom": 25, "magnetic_order": "none"}, "notes_on_the_results": {"notes": ["Charges from +1 to −1 were calculated, in a supercell of 48 atoms whose images lie 9.9 Å apart. There, at one mean-value k-point, away from Γ, VASP relaxed ten defect structures with PBEsol, and then, with r²SCAN, the best at each charge that the defect held. A relaxation stops, often at its first step in the second functional, once it is predicted to gain under 4 meV more in the first or 8 meV in the second, and that gain is counted. One that runs out of steps may have up to 50 meV left. The size correction (after Kumagai and Oba) uses a static permittivity of 6.0 to 8.8 by axis. Of two sites it is on the one that is lowest at a charge of −1, by 0.49 eV in PBEsol. Its other charges were started only there, and on another site its levels may differ.", "As the Fermi level rises through the gap, the defect's charge goes from 0 to −1. (0/−1) lies 2.08 eV above the valence-band top and 2.29 eV below the conduction-band bottom. No positive state was found to be stable in the gap (though the crossing (+1/0) lies only 0.01 eV inside the valence band).", "Counting from the valence-band top, the study from r²SCAN's energies, in the same gap, has (+1/0) at 0.12 eV; (0/−1) at 2.04 eV.", "At a charge of −1, it has 1 Al at 1.79 Å, 1 Sb at 1.93 Å and 1 Sr at 2.49 Å, where O had 1 Al at 1.77 Å, 1 Sb at 1.96 Å and 1 Sr at 2.60 Å. At a charge of 0, with one unpaired electron and 85% of the atoms' spin on one N, it has 1 Al at 1.86 Å, 1 Sb at 2.02 Å and 1 Sr at 2.65 Å, where O had 1 Al at 1.77 Å, 1 Sb at 1.96 Å and 1 Sr at 2.60 Å.", "HSE06 often makes so wide a gap too narrow, by a few tenths of an eV or, in the widest, by over 2 eV, so levels may lie further from one edge or both than is given, and one just inside the true gap may be missed."], "on_the_method": {"known_error": "Only two deep acceptors' levels were checked, which were 0.06 and 0.13 eV deeper than measured."}}, "run_times": {"this_property": ["Our DFT code, r²SCAN single point (12 atoms, 49 k-points): 4 s on 4 vCPUs (AMD EPYC).", "Our DFT code, HSE06 single point (12 atoms, 36 k-points): 21 s on 16 vCPUs (AMD EPYC).", "Our DFT code, r²SCAN single point with band energies (12 atoms, 108 k-points, bands at 4 k-points): 11 s on 4 vCPUs (AMD EPYC).", "Our DFT code, r²SCAN DFPT Γ-point phonons, permittivity and Born charges with their ground state (12 atoms, 49 k-points, further k-points of its own for the field's response): 29 s on 16 vCPUs (AMD EPYC).", "pydefect, finite-size charge corrections, 11 runs: 2 to 3 s each on 4 vCPUs, summing to 24 s.", "Its runs, timed or not, include those on the perfect crystal, and the semilocal search for the defect's structures."]}}